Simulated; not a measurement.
{"formula": "MgAl5", "space_group": "P-6m2", "property": "plasma frequency and Fermi velocity", "method": {"name": "r²SCAN", "program": "The DFT code and BoltzTraP2 26.3.1", "known_error": "In our tests on 28 metals, its plasma frequencies missed the measured ones by 13% in the median and were mostly too high, most of all in the magnets Fe and FeSn, at 1.7 and 2.6 times the measured."}, "notes": ["BoltzTraP2 interpolated the bands from 7210 irreducible k-points. The sums over the Fermi surface are at 300 K, without spin–orbit coupling. The plasma frequency is Drude's, unscreened. All electrons are taken to have one mean free path λ, which isn't calculated. Correlations that make electrons heavier are left out."], "caution": "The crystal's structure or ground state is in some doubt; see the notes after the results.", "structure": {"cell": {"a": 2.886, "c": 14.039}, "sites": [["Mg", "1a", 0, 0, 0], ["Al", "1d", "1/3", "2/3", 0.5], ["Al", "2g", 0, 0, 0.338], ["Al", "2h", "1/3", "2/3", 0.1759]], "relaxed_in": "r²SCAN", "starting_structure": "a calculated one from the Alexandria database"}, "values": {"plasma_frequency_eV": 9.41, "rms_fermi_velocity_1e5_m_per_s": 12.5, "resistivity_times_mean_free_path_1e-16_ohm_m2": 7.34, "lowest_plasma_frequency_eV": 9.06, "highest_plasma_frequency_eV": 9.58, "resistivity_times_mean_free_path_along_best_axis_1e-16_ohm_m2": 6.93, "resistivity_times_mean_free_path_along_worst_axis_1e-16_ohm_m2": 8.35}, "ground_state": {"method": "r²SCAN", "program": "dft", "energy_above_hull_meV_per_atom": 66, "magnetic_order": "none"}, "notes_on_the_results": {"notes": ["The plasma frequency is 9.58 eV in the ab plane and 9.06 along c, with a root mean square of 9.41. On their own k-mesh, these sums have 0.37 states per eV and atom at the Fermi level.", "The resistivity times λ is 6.93 × 10⁻¹⁶ Ω m² in the ab plane and 8.35 along c, with a harmonic mean of 7.34.", "The remaining notes are on the crystal's structure and ground state.", "Another structure of this formula, one built by analogy in space group Amm2, lies 8 meV per atom below the crystal."]}, "run_times": {"this_property": ["r²SCAN single point with band energies, 7 runs (6 atoms, 588 k-points): from 9 s (bands at 90 k-points) to 19 s (bands at 320 k-points) on 4 vCPUs (Intel Xeon), summing to 1.7 min.", "r²SCAN single point with band energies, 6 runs (6 atoms, 588 k-points): from 3 s (bands at 408 k-points) to 17 s (bands at 2,403 k-points) on 16 vCPUs, summing to 75 s.", "BoltzTraP2, band interpolation and Boltzmann transport, 5 runs (6 atoms): from 9 s (7 bands, 90 irreducible k-points) to 65 s (8 bands, 2,541 irreducible k-points) on 4 vCPUs (AMD EPYC), summing to 1.9 min.", "BoltzTraP2, band interpolation and Boltzmann transport (6 atoms, 8 bands, 7,210 irreducible k-points): 5.3 min on 32 vCPUs (Intel Xeon).", "Together these used 3.4 vCPU-hours."]}}